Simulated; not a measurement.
{"conductor": "TaSi2 (C40)", "space_group": "P6_222 (180)", "shape": "a free-standing (0001) film", "atoms_in_the_bare_cut's_repeat": "Ta11Si22", "nominal_thickness_nm_at_r²SCAN's_lattice": 2.4, "series": ["The (0001) films of TaSi2 (C40)"], "about": "The ballistic conductance counts the channels that are open along the current, with the atoms at rest. It's the most that this perfect periodic structure could pass, with ideal contacts, and isn't a resistivity: a real line conducts far less once it's longer than a mean free path, and roughness can scatter its surface's states most.", "method": "Plane-wave PAW DFT in VASP, in r²SCAN, PBEsol, RPBE and PBEsol+SOC, at 450 eV, with the datasets Si and Ta_pv, about 15 Å of vacuum and no dipole correction. The structure is r²SCAN's, and in PBEsol and RPBE it's scaled evenly to that method's own bulk volume, without being relaxed again. PBEsol+SOC adds spin–orbit coupling to PBEsol's converged potential, without further self-consistency. The self-consistent run, which gives the work function, has a Gaussian smearing of 0.06 eV, and k-points that span 60 Å or more. In its fixed potential we took the bands and their slopes at 111 k-points in r²SCAN. Our own script then continued each level linearly across its cell of that mesh, found the chemical potential at 300 K, and averaged the number of open channels over the electrons' energies. The bulk's values are calculated likewise, along the same direction. The nominal thickness is that of a layer that holds the conductor's atoms at the bulk's mean volume for an atom. The excess energy is at 0 K, over as much of the bulk crystal as its atoms make. 1 fΩ m² is 10⁻¹⁵ Ω m², and one quantum is 77.5 µS.", "structure_found_by": "It's a flat cut through the crystal. It keeps r²SCAN's bulk lattice along its plane, in the shortest repeat. PBEsol relaxed all its atoms, both as cut and from a shaken start with no symmetry. The shaken one ended no lower, to within 10 meV, so r²SCAN then relaxed the other. Longer repeats and other packings weren't searched, so it needn't be the lowest form, and a real film might reconstruct or break up. r²SCAN's relaxation has 0.1 eV of smearing, and k-points that span 40 Å or more. With those it also tried a start with parallel moments and one with mixed signs. No moment of 0.1 μB stayed that lowers the cell by 3 meV, so the final runs start with no spin.", "tests": "Our sums gave free electrons' exact conductance within 1% in one, two and three dimensions, but they can miscount at a node or a small gap, usually upwards, unless the mesh there is very fine. Several metals' bulk conductances are within about 1% of those that a second code, our DFT code, gave by another method, and CoSi's and CuAl2's within 3%. A finer mesh moved most tested bulks' by at most about 1%. In seven films, of Cu, Ru, Mo, NiAl, MoP, CoSi and NbAs, a cutoff of 600 eV, 5 Å more vacuum, denser k-points or a finer mesh for the bands moved r²SCAN's conductance by at most 1.1%, its excess energy by 0.4% and its work function by 0.03 eV (0.7%). ", "lab_check": "The conductance hasn't been checked against measurements. The work functions missed our check, on 24 clean faces of ten elements, in films of 1.5 nm or more, against Derry, Kern and Worth's recommended values (as arXiv:1902.07811 quotes them). On average r²SCAN's were 0.28 eV (5.9%) off, PBEsol's 0.20 eV (4.2%) and RPBE's 0.41 eV (8.7%), mostly too low, where our mark was 5%. Their changes between faces were 38 to 43% off, against a mark of 35%, though about 89% had the right sign.", "results": {"r²SCAN": {"ballistic_conductance_along": {"[11-20]": {"in_quanta_of_2e2_over_h_per_nm_of_width": 12.5, "per_area_of_the_cross_section_per_fOhm_m2": 0.403, "the_bulk's_per_fOhm_m2": 0.373, "over_the_bulk's": 1.08, "quanta_with_the_chemical_potential_shifted_by_eV": {"-0.2": 13.4, "-0.1": 13.8, "+0.1": 12.0, "+0.2": 11.9}, "conductivity_over_the_bulk's_if_all_states_had_one_lifetime": 0.79}, "[10-10]": {"in_quanta_of_2e2_over_h_per_nm_of_width": 11.8, "per_area_of_the_cross_section_per_fOhm_m2": 0.381, "the_bulk's_per_fOhm_m2": 0.355, "over_the_bulk's": 1.07, "quanta_with_the_chemical_potential_shifted_by_eV": {"-0.2": 11.5, "-0.1": 12.1, "+0.1": 11.4, "+0.2": 11.7}, "conductivity_over_the_bulk's_if_all_states_had_one_lifetime": 0.736}}, "density_of_states_at_the_chemical_potential_per_eV_and_atom_of_the_conductor": 0.497, "the_bulk's_density_of_states": 0.301, "work_function_eV": 4.19, "excess_energy_eV_per_atom": 0.187, "excess_energy_per_nominal_surface_J_m2": 2.49}, "PBEsol": {"lengths_scaled_by": 0.9975, "ballistic_conductance_along": {"[11-20]": {"in_quanta_of_2e2_over_h_per_nm_of_width": 12.9, "per_area_of_the_cross_section_per_fOhm_m2": 0.418, "the_bulk's_per_fOhm_m2": 0.374, "over_the_bulk's": 1.12, "quanta_with_the_chemical_potential_shifted_by_eV": {"-0.2": 13.0, "-0.1": 13.7, "+0.1": 12.6, "+0.2": 12.6}, "conductivity_over_the_bulk's_if_all_states_had_one_lifetime": 0.824}, "[10-10]": {"in_quanta_of_2e2_over_h_per_nm_of_width": 12.3, "per_area_of_the_cross_section_per_fOhm_m2": 0.397, "the_bulk's_per_fOhm_m2": 0.359, "over_the_bulk's": 1.1, "quanta_with_the_chemical_potential_shifted_by_eV": {"-0.2": 11.3, "-0.1": 12.2, "+0.1": 12.2, "+0.2": 12.2}, "conductivity_over_the_bulk's_if_all_states_had_one_lifetime": 0.77}}, "density_of_states_at_the_chemical_potential_per_eV_and_atom_of_the_conductor": 0.535, "the_bulk's_density_of_states": 0.326, "work_function_eV": 4.26, "excess_energy_eV_per_atom": 0.194, "excess_energy_per_nominal_surface_J_m2": 2.61}, "RPBE": {"lengths_scaled_by": 1.0097, "ballistic_conductance_along": {"[11-20]": {"in_quanta_of_2e2_over_h_per_nm_of_width": 13.1, "per_area_of_the_cross_section_per_fOhm_m2": 0.419, "the_bulk's_per_fOhm_m2": 0.37, "over_the_bulk's": 1.13, "quanta_with_the_chemical_potential_shifted_by_eV": {"-0.2": 12.9, "-0.1": 14.1, "+0.1": 12.8, "+0.2": 12.2}, "conductivity_over_the_bulk's_if_all_states_had_one_lifetime": 0.843}, "[10-10]": {"in_quanta_of_2e2_over_h_per_nm_of_width": 12.3, "per_area_of_the_cross_section_per_fOhm_m2": 0.393, "the_bulk's_per_fOhm_m2": 0.353, "over_the_bulk's": 1.11, "quanta_with_the_chemical_potential_shifted_by_eV": {"-0.2": 11.3, "-0.1": 12.2, "+0.1": 12.3, "+0.2": 11.7}, "conductivity_over_the_bulk's_if_all_states_had_one_lifetime": 0.78}}, "density_of_states_at_the_chemical_potential_per_eV_and_atom_of_the_conductor": 0.571, "the_bulk's_density_of_states": 0.338, "work_function_eV": 4.1, "excess_energy_eV_per_atom": 0.167, "excess_energy_per_nominal_surface_J_m2": 2.19}, "PBEsol+SOC": {"lengths_scaled_by": 0.9975, "ballistic_conductance_along": {"[11-20]": {"in_quanta_of_2e2_over_h_per_nm_of_width": 12.5, "per_area_of_the_cross_section_per_fOhm_m2": 0.405, "the_bulk's_per_fOhm_m2": 0.372, "over_the_bulk's": 1.09, "quanta_with_the_chemical_potential_shifted_by_eV": {"-0.2": 11.8, "-0.1": 12.6, "+0.1": 12.1, "+0.2": 11.3}, "conductivity_over_the_bulk's_if_all_states_had_one_lifetime": 0.765}, "[10-10]": {"in_quanta_of_2e2_over_h_per_nm_of_width": 11.9, "per_area_of_the_cross_section_per_fOhm_m2": 0.386, "the_bulk's_per_fOhm_m2": 0.359, "over_the_bulk's": 1.07, "quanta_with_the_chemical_potential_shifted_by_eV": {"-0.2": 10.5, "-0.1": 11.3, "+0.1": 11.9, "+0.2": 10.9}, "conductivity_over_the_bulk's_if_all_states_had_one_lifetime": 0.718}}, "density_of_states_at_the_chemical_potential_per_eV_and_atom_of_the_conductor": 0.532, "the_bulk's_density_of_states": 0.339}}, "agreement_on_the_conductance_per_area": {"[11-20]": {"range_across_methods_as_percent_of_their_mean": 4, "it_is": "above the bulk's in every method"}, "[10-10]": {"range_across_methods_as_percent_of_their_mean": 4, "it_is": "above the bulk's in every method"}}, "inside_the_film": {"about": "In r²SCAN.", "layers": 11, "spacings_of_the_top_layers_in_the_bulk_and_here_A": [[2.185, 2.208], [2.185, 2.192], [2.185, 2.189]]}, "structure_in_r²SCAN": {"repeat_A": [[4.7827, 0.0, 0.0], [2.3914, 4.142, 0.0]], "currents'_directions": {"[11-20]": [1.0, 0.0, 0.0], "[10-10]": [0.866, -0.5, 0.0]}, "atoms_A": [["Si", 7.172, 5.581, 7.433], ["Si", 2.393, 2.702, 7.433], ["Ta", 4.783, 4.142, 7.602], ["Si", 3.513, 3.495, 9.685], ["Si", 6.052, 4.789, 9.685], ["Ta", 1.196, 2.071, 9.722], ["Si", 3.539, 4.789, 11.889], ["Si", 6.026, 3.495, 11.889], ["Ta", 3.587, 2.071, 11.891], ["Si", 7.177, 5.453, 14.074], ["Si", 2.389, 2.831, 14.074], ["Ta", 4.783, 4.142, 14.086], ["Si", 3.525, 3.486, 16.266], ["Si", 6.04, 4.798, 16.266], ["Ta", 1.196, 2.071, 16.266], ["Si", 3.528, 4.798, 18.45], ["Si", 6.037, 3.486, 18.45], ["Ta", 3.587, 2.071, 18.45], ["Si", 7.173, 5.452, 20.634], ["Si", 2.392, 2.832, 20.634], ["Ta", 4.783, 4.142, 20.634], ["Si", 3.528, 3.489, 22.826], ["Si", 6.038, 4.795, 22.826], ["Ta", 1.196, 2.071, 22.814], ["Si", 3.525, 4.813, 25.011], ["Si", 6.04, 3.471, 25.011], ["Ta", 3.587, 2.071, 25.009], ["Si", 7.174, 5.437, 27.215], ["Si", 2.391, 2.847, 27.215], ["Ta", 4.783, 4.142, 27.178], ["Si", 3.637, 3.421, 29.467], ["Si", 5.928, 4.863, 29.467], ["Ta", 1.196, 2.071, 29.298]]}, "run_times": ["r²SCAN relaxation of a bulk crystal, in VASP, 2 runs (9 atoms): 101 to 241 s each on 16 vCPUs (AMD EPYC).", "r²SCAN bands of a bulk crystal, in VASP (9 atoms): 383 s on 32 vCPUs (Intel Xeon).", "PBEsol relaxation of a bulk crystal, in VASP, 2 runs (9 atoms): 39 to 92 s each on 16 vCPUs (AMD EPYC).", "PBEsol bands of a bulk crystal, in VASP (9 atoms): 187 s on 32 vCPUs (AMD EPYC).", "RPBE relaxation of a bulk crystal, in VASP, 2 runs (9 atoms): 45 to 143 s each on 16 vCPUs (AMD EPYC, Intel Xeon).", "RPBE bands of a bulk crystal, in VASP (9 atoms): 181 s on 32 vCPUs (AMD EPYC).", "PBEsol bands with spin–orbit coupling of a bulk crystal, in VASP (9 atoms): 596 s on 32 vCPUs (AMD EPYC).", "PBEsol relaxation of a film, in VASP, 2 runs (33 atoms): 774 to 1,341 s each on 32 vCPUs (AMD EPYC).", "r²SCAN relaxation of a film, in VASP (33 atoms): 3,070 s on 32 vCPUs (AMD EPYC).", "r²SCAN single point of a film, in VASP, 2 runs (33 atoms): 2,604 to 8,396 s each on 32 vCPUs (AMD EPYC, Intel Xeon).", "r²SCAN bands of a film, in VASP (33 atoms): 2,954 s on 32 vCPUs (AMD EPYC).", "r²SCAN single point of a bulk crystal, in VASP (9 atoms): 117 s on 16 vCPUs (AMD EPYC).", "PBEsol bands of a film, in VASP (33 atoms): 1,731 s on 32 vCPUs (Intel Xeon).", "PBEsol single point of a bulk crystal, in VASP (9 atoms): 55 s on 16 vCPUs (Intel Xeon).", "RPBE bands of a film, in VASP (33 atoms): 1,755 s on 32 vCPUs (Intel Xeon).", "RPBE single point of a bulk crystal, in VASP (9 atoms): 74 s on 16 vCPUs (Intel Xeon).", "PBEsol bands with spin–orbit coupling of a film, in VASP (33 atoms): 7,344 s on 32 vCPUs (AMD EPYC)."]}